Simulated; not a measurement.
{"title": "Diffusion of Re through TaSi₂, by Ta vacancies", "series": ["Guests in TaSi₂, on the Ta site", "Re in silicides, on a metal's site"], "method": "Plane-wave PAW DFT in our DFT code, in a neutral periodic cell of the ideal crystal, of fixed size, at 0 K, with no zero-point energy or spin–orbit coupling. The learned potential PET-OMat-S 1.0 proposed starting structures, and gives none of the values. r²SCAN relaxed them with quicker settings: a 2×2×2 k-mesh, a smearing of 0.2 eV, coarser grids, larger cores for a host's late metals, and plane waves that fade out around 390 eV. r²SCAN's energies are single points at those structures, on a 5×5×5 mesh (interpolated from a coarser one) with that cutoff at 450 eV and a search for lower electronic and magnetic states, and are extrapolated from a smearing of 0.1 eV to none. PBEsol, RPBE and optB86b-vdW gave single points on the coarse mesh, with spin only where r²SCAN has moments and with those structures stretched to each one's own lattice, and take r²SCAN's correction for the mesh. Tantalum has 13 valence electrons.", "search": "The potential found 13 forms and tried 49 paths between them. r²SCAN then made 17 relaxations, screened the saddles that could matter by single points, and made 11 climbing-image elastic bands, from bent starts. No saddle's vibrations were calculated. The search allows one vacancy, within 5.9 Å of the guest, and at most one host atom on a wrong site, so it leaves out clusters of vacancies. This is diffusion through the perfect lattice, while in a real film grain boundaries are often much faster.", "definitions": "The migration barrier is the highest saddle of the lowest path found on which the guest can travel without end, over the defect's lowest form. The pair has to travel as a whole, so the vacancy must also get round the guest, or leave it and come back. A binding energy is positive where the two attract. The activation energies are the highest saddle over the lone guest on its site, with and without the cost of making the vacancy, and hold at low temperature while few guests are paired. But where a vacancy costs less than the binding energy, most guests on these sites are paired in equilibrium, so the one with equilibrium vacancies counts from the pair, and equals the migration barrier. Clusters aren't allowed for. A guest that prefers another sort of site has to pay that difference too. A removed host atom goes to a reservoir at either of two limits. Each is where the host meets that pure element (body-centred cubic Ta; diamond-cubic Si) or, if that comes first, where the other element's vacancies cost nothing. Each method has its own limits, which are named as in r²SCAN. These are outer bounds, which ignore antisites, the host's other compounds and any that the guest would form. A relaxation volume is by how much the defect would swell the crystal at a fixed shape (which the bulk modulus also assumes), and directions are on the conventional cell's three axes.", "known_errors": "Against measurements, the main method's activation energies with equilibrium vacancies, taken at a pure element's chemical potential or midway between the two and not at these records' narrower limits, were 51% off on average (2.25 eV, and at worst 101% too high, for Mo in MoSi₂) for 10 cases in TiC, ZrC, NbC, NiAl, MoSi₂, TiSi₂, CoSi₂ and TiN, and 9 were too high. That misses our mark for the values. The other functionals erred alike. The cell's size and the search's limits explain a part. The rest, which wasn't tested, is probably that real samples are off stoichiometry, and diffuse by clusters of defects or along boundaries. So diffusion in a real film may be many decades faster. The barrier wasn't checked apart from the other terms. In tests, a final mesh 1.6 times as dense moved 9 barriers by 0.01 eV on average (0.4% of their size, and 0.03 eV at most), and 21 vacancies' formation energies by 0.03 eV on average (1.4% of their size, and 0.13 eV at most). Cells of twice the size moved 14 barriers by 0.09 eV on average (3.0% of their size, and 0.39 eV at most), and 12 vacancies' formation energies by 0.07 eV on average (2.3% of their size, and 0.29 eV at most). VASP in our DFT code's place moved 7 barriers by 0.01 eV on average (0.3% of their size, and 0.02 eV at most), and 4 vacancies' formation energies by 0.01 eV on average (0.3% of their size, and 0.02 eV at most). The search can miss a lower path or form. Of 53 routes that a test searched again, twice as hard and with other potentials, 4 ended with a saddle or a resting form over 0.1 eV lower, and 2 with one that much higher, by up to 23% of the barrier. Binding energies are less sure in proportion. The denser mesh moved 7 of them by 0.03 eV on average (9% of their size, and 0.06 eV at most), and the larger cells moved 10 by 0.04 eV (10%, and 0.14 eV at most).", "doubts": ["Some of these results are doubtful; see the notes after them."], "host": {"name": "TaSi₂", "structure": "CrSi₂ type", "space_group": "P6_222 (180)", "r²SCAN lattice constants, Å": [4.777, 4.777, 6.556], "r²SCAN bulk modulus, GPa": 196, "supercell": "162 sites, at least 13.11 Å from their images", "formation energy, eV per atom": {"r²SCAN": -0.46, "PBEsol": -0.58, "RPBE": -0.44, "optB86b-vdW": -0.45}, "r²SCAN mean Bader charges, e": {"Ta": 0.94, "Si": -0.47}, "r²SCAN chemical potentials, in eV from the pure elements'": {"Ta-rich": {"Ta": 0.0, "Si": -0.69}, "Si-rich": {"Ta": -1.38, "Si": 0.0}}}, "values": {"migration barrier, eV": {"r²SCAN": 5.97, "PBEsol": 5.82, "RPBE": 5.53, "optB86b-vdW": 5.62}, "vacancy's formation energy, eV": {"against pure Ta": {"r²SCAN": 3.39, "PBEsol": 3.29, "RPBE": 2.99, "optB86b-vdW": 3.09}, "Ta-rich": {"r²SCAN": 3.39, "PBEsol": 3.29, "RPBE": 2.99, "optB86b-vdW": 3.09}, "Si-rich": {"r²SCAN": 2.02, "PBEsol": 1.54, "RPBE": 1.66, "optB86b-vdW": 1.73}}, "activation energy with equilibrium vacancies, eV": {"Ta-rich": {"r²SCAN": 8.99, "PBEsol": 8.78, "RPBE": 8.2, "optB86b-vdW": 8.39}, "Si-rich": {"r²SCAN": 7.61, "PBEsol": 7.04, "RPBE": 6.87, "optB86b-vdW": 7.03}}, "binding energy of the lowest pair, eV": {"r²SCAN": 0.37, "PBEsol": 0.32, "RPBE": 0.31, "optB86b-vdW": 0.32}, "activation energy at a fixed concentration of vacancies, eV": {"r²SCAN": 5.59, "PBEsol": 5.49, "RPBE": 5.21, "optB86b-vdW": 5.31}, "r²SCAN binding energy of a pair 4.78 Å apart, partly with the quicker settings, eV": 0.0, "the path's highest hop that moves the guest": {"in which": "the guest moves 3.23 Å", "its top over the lowest pair, eV": {"r²SCAN": 5.71, "PBEsol": 5.65, "RPBE": 5.26, "optB86b-vdW": 5.37}}, "directions": "That barrier is for travel along [0 0 1] or any equivalent. A vacancy that goes further than 5.9 Å from the guest wasn't tried, and might open more directions at that barrier.", "migration barrier in all three dimensions (an upper bound), eV": {"r²SCAN": 6.17, "PBEsol": 6.0, "RPBE": 5.71, "optB86b-vdW": 5.81}, "agreement": "r²SCAN, PBEsol, RPBE and optB86b-vdW put the migration barrier from 5.53 to 5.97 eV, a spread of 7% of r²SCAN's value."}, "rates": {"about": "Each is log₁₀ of a rate in s⁻¹, as ν exp(−E/kT) with that functional's energy. ν is 3.8 THz, the frequency in a sine-shaped well of the limiting hop's r²SCAN height, length and mass. That leaves out the entropy and the number of equivalent hops, which can add two or more decades, and an error of 0.1 eV is 0.75 decades at 400 °C.", "one pair's passages over the highest saddle": {"100 °C": {"r²SCAN": -68.0, "PBEsol": -66.0, "RPBE": -62.1, "optB86b-vdW": -63.4}, "400 °C": {"r²SCAN": -32.1, "PBEsol": -31.0, "RPBE": -28.8, "optB86b-vdW": -29.5}, "800 °C": {"r²SCAN": -15.4, "PBEsol": -14.7, "RPBE": -13.4, "optB86b-vdW": -13.8}}}, "the lowest form, in r²SCAN": {"form": "The guest is on a site of Ta, 0.04 Å from its centre. Empty site: Ta (3.2 Å from the guest).", "guest's nearest atoms' distances, Å": {"Si": [2.56, 2.56, 2.56, 2.57, 2.66, 2.68, 2.7, 2.72, 2.72, 2.86], "Ta": [3.21, 3.28, 3.28]}, "guest's Bader charge, e": -0.58, "guest's Bader volume, Å³": 18.1, "guest's moment, μB": 0.0, "relaxation volume, Å³": -9.9, "atoms around the guest (x y z from it, Å)": "Si -1.27 0.60 -2.14; Si 1.22 -0.67 -2.15; Si -1.26 -0.58 2.16; Si 1.20 0.62 2.18; Si -0.09 2.65 0.09; Si 2.35 1.28 0.01; Si -2.30 1.40 0.12; Si -2.37 -1.33 0.00; Si 2.36 -1.34 0.03; Si -0.01 -2.86 0.01; Ta 1.19 2.05 -2.17; Ta 1.19 -2.11 2.21; Ta -1.23 -2.12 -2.18"}, "the highest saddle, in r²SCAN": {"on a hop in which": "an atom of Ta moves 3.28 Å", "that atom's nearest atoms' distances, Å": {"Si": [2.41, 2.43, 2.44, 2.46, 2.9, 3.0, 3.02, 3.12]}, "guest's nearest atoms' distances, Å": {"Si": [2.52, 2.55, 2.55, 2.59, 2.67, 2.68, 2.71, 2.74, 2.76, 2.86], "Ta": [3.21, 3.25]}, "guest's Bader charge, e": -0.58, "guest's Bader volume, Å³": 18.1, "guest's moment, μB": 0.0, "relaxation volume, Å³": -0.7, "atoms around the guest (x y z from it, Å)": "Si 1.40 0.46 2.04; Si 1.22 -0.64 -2.14; Si -1.27 0.63 -2.13; Si -1.13 -0.55 2.26; Si -2.33 -1.29 0.05; Si -0.07 2.67 0.14; Si -2.31 1.42 0.12; Si 2.38 -1.35 0.03; Si 2.42 1.33 -0.04; Si -0.01 -2.86 0.03; Ta 1.19 2.06 -2.15; Ta -1.22 -2.10 -2.16; Ta 1.22 -2.13 2.22"}, "path": {"about": "Energies here are r²SCAN's with the quicker settings, over form A, which is the lowest with the final ones. These hops can be repeated without end, and each round advances the guest by 2.19 Å along [0 0 1] on average.", "forms": {"A": {"energy, eV": 0.0, "form": "The guest is on a site of Ta, 0.04 Å from its centre. Empty site: Ta (3.2 Å from the guest)."}, "B": {"energy, eV": 0.34, "form": "The guest is on a site of Ta, 0.01 Å from its centre. Empty site: Ta (5.0 Å from the guest)."}, "C": {"energy, eV": 0.53, "form": "The guest is on a site of Ta, 0.02 Å from its centre. Empty site: Ta (4.7 Å from the guest)."}, "D": {"energy, eV": 0.38, "form": "The guest is on a site of Ta, 0.06 Å from its centre. Empty site: Ta (4.8 Å from the guest)."}}, "hops": [{"from": "A", "to": "B", "in which": "an atom of Ta moves 3.28 Å", "top, eV": 5.98}, {"from": "B", "to": "C", "in which": "an atom of Ta moves 3.29 Å", "top, eV": 5.96}, {"from": "C", "to": "D", "in which": "an atom of Ta moves 3.27 Å", "top, eV": 5.98}, {"from": "D", "to": "A", "in which": "an atom of Ta moves 3.25 Å", "top, eV": 5.92}, {"from": "A", "to": "A", "in which": "the guest moves 3.23 Å", "top, eV": 5.71}]}, "notes_on_the_results": {"doubts": ["A host atom's hop limits the path, and atoms can take wrong sites well under its top. Cycles with two host atoms on wrong sites weren't tried, so the barrier is an upper bound."]}, "run_times": ["r²SCAN relaxation of the perfect supercell, in our DFT code (162 atoms): 145 s on 16 vCPUs (AMD EPYC).", "r²SCAN single points at the full cutoff, on the fine mesh with a search for lower electronic states, and on the coarse mesh, in our DFT code, 2 runs (161 to 162 atoms): 478 to 516 s each on 32 vCPUs (AMD EPYC).", "single points in PBEsol, RPBE, optB86b-vdW, in our DFT code, 2 runs (161 to 162 atoms): 154 to 206 s each on 8 vCPUs (AMD EPYC).", "relaxations of a reference crystal or molecule in each functional, in our DFT code, 8 runs (1 to 9 atoms): 5 to 46 s each on 8 vCPUs (AMD EPYC).", "a search for forms and paths with the learned potential PET-OMat-S 1.0, which only proposes structures (161 atoms): 739 s on 8 vCPUs (AMD EPYC).", "a stretch of the search for the lowest path, which is many r²SCAN relaxations and elastic bands, in our DFT code (161 atoms): 1,102 s on one H100.", "r²SCAN single points at the full cutoff, on the fine mesh with a search for lower electronic states, and on the coarse mesh, in our DFT code, 7 runs (161 to 162 atoms): 29 to 55 s each on one H100.", "single points in PBEsol, RPBE, optB86b-vdW, in our DFT code, 2 runs (161 to 162 atoms): 12 to 98 s each on one H100.", "a search for single sites' forms with the learned potential PET-OMat-S 1.0, which only proposes structures, 2 runs (161 to 162 atoms): 119 to 294 s each on 4 vCPUs (AMD EPYC, Intel Xeon).", "r²SCAN relaxations of one site, in our DFT code, 2 runs (161 to 162 atoms): 315 to 478 s each on 8 vCPUs (AMD EPYC)."]}